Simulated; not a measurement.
{"formula": "Ba3In2(PO4)4", "space_group": "P2_1/c", "property": "Seebeck coefficient against doping and temperature", "of": {"carriers": "holes"}, "method": {"name": "Boltzmann equation at a constant relaxation time, on r²SCAN's bands with spin–orbit coupling", "program": "The DFT code and BoltzTraP2 26.3.1", "known_error": "In our only tests with gaps over 1 eV in r²SCAN, on three oxides and TiCoSb, whose gaps reach 2.2 eV, it fell short of all 14 measured coefficients, typically by a third. Our checks add no k-points between the lines that a note describes, so a value can occasionally be off by several times what they show, above all where many bands cross near an edge, as in a supercell."}, "notes": ["Each mass is that of one parabolic band with as many holes and the same conductivity or Seebeck coefficient.", "The values without an axis are for grains of all orientations side by side. In so low a symmetry the axes are the conductivity's principal ones, which are found anew at each doping and temperature.", "While one sign of carrier conducts, the coefficient depends on how the relaxation time changes with energy, and not on its length. The second set of values has scattering in proportion to the density of states, which in doped crystals missed measurements by more, nearly always falling short, and sometimes had the wrong sign.", "Doping only moves the Fermi level in the static crystal's bands, which is crude at 10²¹ per cm³. Phonon drag and polarons are left out, and whether the crystal can be so doped or so heated isn't calculated.", "The remaining notes are on the crystal's structure and ground state.", "The gap in r²SCAN is typically 20 to 30% too narrow, by our tests."], "caution": "Some of these results are doubtful; see the notes after them.", "values": {"net_doping_per_cm3": [1e+18, 1e+19, 1e+20, 1e+21], "seebeck_coefficient_microvolt_per_K": {"300 K": [733, 534, 337, 142], "600 K": [789, 590, 392, 194], "900 K": [827, 628, 430, 232]}, "seebeck_coefficient_with_scattering_by_density_of_states_microvolt_per_K": {"300 K": [696, 498, 301, 116], "600 K": [764, 566, 367, 170], "900 K": [804, 605, 407, 209]}, "seebeck_coefficient_by_axis_microvolt_per_K": {"best conducting": {"300 K": [750, 552, 354, 158], "600 K": [798, 599, 401, 201], "900 K": [null, null, null, null]}, "second": {"300 K": [713, 514, 318, 130], "600 K": [777, 578, 380, 182], "900 K": [821, 622, 424, 227]}, "third": {"300 K": [717, 519, 319, 108], "600 K": [778, 579, 381, 187], "900 K": [833, 635, 437, 244]}}, "conductivity_over_relaxation_time_1e18_per_ohm_m_s": {"300 K": [0.0027, 0.027, 0.27, 2.3], "600 K": [0.0017, 0.017, 0.17, 1.5], "900 K": [0.0012, 0.012, 0.12, 1.1]}, "conductivity_over_relaxation_time_by_axis_1e18_per_ohm_m_s": {"best conducting": {"300 K": [0.0042, 0.042, 0.42, 3.9], "600 K": [0.0029, 0.029, 0.29, 2.7], "900 K": [null, null, null, null]}, "second": {"300 K": [0.0024, 0.024, 0.24, 2.0], "600 K": [0.0013, 0.013, 0.13, 1.2], "900 K": [0.00089, 0.0089, 0.088, 0.81]}, "third": {"300 K": [0.0015, 0.015, 0.15, 1.1], "600 K": [0.00081, 0.0081, 0.079, 0.67], "900 K": [0.00056, 0.0056, 0.055, 0.5]}}, "fermi_level_below_the_valence_band_top_eV": {"300 K": [-0.17, -0.11, -0.05, 0.02], "600 K": [-0.39, -0.27, -0.15, -0.02], "900 K": [-0.63, -0.45, -0.27, -0.08]}, "conductivity_mass_in_electron_masses": {"300 K": [10, 10, 11, 12], "600 K": [17, 17, 17, 19], "900 K": [24, 24, 24, 26]}, "seebeck_mass_in_electron_masses": {"300 K": [6.4, 6.4, 6.3, 5.7], "600 K": [4.9, 4.9, 4.9, 4.5], "900 K": [4.4, 4.4, 4.4, 4.2]}, "highest_power_factor_over_relaxation_time_1e10_W_per_m_K2_s": {"300 K": 5.0, "600 K": 5.7, "900 K": 5.9}, "doping_at_that_power_factor_per_cm3": {"300 K": 6e+20, "600 K": 1e+21, "900 K": 1e+21}, "seebeck_coefficient_at_that_power_factor_microvolt_per_K": {"300 K": 184, "600 K": 194, "900 K": 232}, "gap_of_these_bands_eV": 4.76}, "structure": {"cell": {"a": 8.781, "b": 9.673, "c": 9.177, "beta": 114.71}, "sites": [["Ba", "2a", 0, 0, 0], ["Ba", "4e", 0.2705, 0.1823, 0.4373], ["In", "4e", 0.2593, 0.6292, 0.2601], ["P", "4e", 0.0432, 0.6308, 0.8623], ["P", "4e", 0.4157, 0.5855, 0.679], ["O", "4e", 0.0356, -0.0085, 0.7193], ["O", "4e", 0.0849, 0.7039, 0.733], ["O", "4e", 0.081, 0.221, 0.6046], ["O", "4e", 0.2019, 0.5918, 0.0118], ["O", "4e", 0.2942, 0.623, 0.5063], ["O", "4e", 0.341, 0.0366, 0.232], ["O", "4e", 0.4068, 0.0554, 0.8098], ["O", "4e", 0.4396, 0.7131, 0.7908]], "relaxed_in": "r²SCAN", "starting_structure": "a calculated one from the Materials Project"}, "ground_state": {"method": "r²SCAN", "program": "dft", "energy_above_hull_meV_per_atom": 0, "magnetic_order": "none"}, "notes_on_the_results": {"notes": ["The holes are so heavy that they may hop rather than move in bands, which the calculation assumes.", "The bands have a gap of 4.76 eV, against a gap of 4.76 eV without spin–orbit coupling.", "Within 0.3 eV of their top, the valence bands have maxima at Γ (one valley), at the zone-boundary point k = (0, 0, 0.5) (one valley, 0.05 eV lower), at the zone-boundary point k = (0.5, 0.5, 0) (one valley, 0.05 eV lower), at a point near k = (0.5, 0.21, −0.25) (one valley, 0.13 eV lower) and further off at other points. Here k is in the reciprocal axes of the conventional cell. Valleys with a barrier of under 15 meV between them count as one. Where two bands cross, the interpolation can make the crossing look like a valley.", "The sums count the calculated bands' states within 1.2 eV of the band edges, with BoltzTraP2's limit on the Fermi function's argument (fd._FD_XMAX) set to 60. For the second set, our script finds the mean squared velocity at each energy in bins of 0.005 meV, on up to eight randomly shifted k-meshes.", "BoltzTraP2 interpolated the bands from 486 k-points that symmetry leaves distinct, and misses further points near the edges by about 1 meV. The crystal's lattice planes lie up to 9.7 Å apart, so each k-point near a band edge was put on a line of 16 across the zone, at right angles to those planes. As a check, the sums were repeated with lines of half as many, and with a Fourier series that is smoother from one line to the next, each time with other random shifts. That changes the given tables of Seebeck coefficients and conductivities by 5% or less, with a coefficient's size taken as at least 86 μV/K and at most 500. Any that it changes by over 5%, or doesn't give, is null, as is an axis's coefficient wherever its conductivity is. So is any mass or power factor that rests on one, or itself changes by over 10%, or whose best doping isn't settled.", "The highest power factor is sought among the dopings of 10¹⁷ to 10²¹ per cm³ that give the coefficient the carriers' own sign, and leave the Fermi level within 0.5 eV of the gap. At 600 and 900 K it is still rising at one of those limits."]}, "run_times": {"this_property": ["r²SCAN+SOC single point with band energies, 3 runs (50 atoms, 16 k-points): from 45 s (bands at 22 k-points) to 1.7 min (bands at 24 k-points) on 16 vCPUs (AMD EPYC), summing to 3.9 min.", "r²SCAN+SOC single point with band energies, 4 runs (50 atoms, 16 k-points, bands at 101 k-points): 5.2 to 9.4 min each on 16 vCPUs (Intel Xeon), summing to 30 min.", "BoltzTraP2, band interpolation and Boltzmann transport, 3 runs (50 atoms, 27 bands): from 28 s to 32 s (both of those: 486 irreducible k-points) on 4 vCPUs (AMD EPYC), summing to 89 s.", "BoltzTraP2, band interpolation and search for valleys (50 atoms, 27 bands, 88 irreducible k-points): 2 s on 4 vCPUs (Intel Xeon).", "Together these used 9.0 vCPU-hours."]}}